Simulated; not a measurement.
{"formula": "SrRh4Zn8", "space_group": "I4/mmm", "property": "relaxed structure and formation energy", "method": {"name": "r²SCAN", "program": "dft", "known_error": "On alloys and other crystals with few anions or none in our tests, it missed measured formation enthalpies by 0.05 eV per atom and volumes by 1.5% on average. Its competing phases and elements may have used any of our builds. Put on one zero, their energies agreed within 0.13 meV per atom in nine of ten, but about one magnetic run in fifty ended in another state."}, "notes": ["A learned potential took the relaxation's first steps, and DFT finished it. No distortion of lower symmetry was looked for, except any that an order of spins or orbitals brings, so the crystal may be unstable against one.", "The hull is built from a list of measured and predicted phases of these elements, in the same method. Most of those were relaxed by a learned potential and then loosely by DFT, which in a few left the potential's cell as it was.", "In our tests the cohesive energies of 22 transition metals missed by 0.4 eV per atom on average, and a compound carries its elements' errors in proportion.", "The states at the Fermi level are averaged over about 0.1 eV.", "A label such as Zn1 counts that element's sites, in the structure's order.", "The formation energy is relative to fcc Sr (ferromagnetic in r²SCAN, unlike the real metal; the moments lower that metal by about 8 meV per Sr atom), fcc Rh and hcp Zn.", "Our list of phases has no other structure of this formula, so none was compared."], "values": {"formation_energy_eV_per_atom": -0.4, "energy_above_hull_meV_per_atom": 31, "cohesive_energy_eV_per_atom": 3.12, "band_gap_eV": 0.0, "states_at_fermi_level_per_eV_per_atom": 0.34, "unenhanced_sommerfeld_coefficient_mJ_per_K2_per_mol_of_atoms": 0.8, "density_g_per_cm3": 8.29, "volume_Å3_per_atom": 15.75, "magnetic_order": "none", "dimensions_of_bonding": 3, "is_polar": false, "nearest_neighbours_Å": {"Rh–Zn": 2.56, "Sr–Zn": 2.89}, "neighbours": {"Sr": "12 Zn (4 at 2.89 and 8 at 3.43 Å) and 8 Rh at 3.33 Å", "Rh": "8 Zn (4 at 2.56 and 4 at 2.66 Å), 2 Rh at 2.80 Å and 2 Sr at 3.33 Å [distorted icosahedron]", "Zn1": "4 Rh at 2.66 Å, 5 Zn (2 at 2.68, 1 at 2.77 and 2 at 2.94 Å) and 1 Sr at 2.89 Å", "Zn2": "4 Rh at 2.56 Å, 6 Zn (2 at 2.68, 2 at 2.81 and 2 at 2.94 Å) and 2 Sr at 3.43 Å"}, "lowest_mixture_of_other_formulas": [{"formula": "Rh2Zn5", "space_group": "Pbam", "share_of_atoms": 0.538, "formation_energy_eV_per_atom": -0.411, "structure_is_by_analogy": true}, {"formula": "SrRh2Zn3", "space_group": "Cmcm", "share_of_atoms": 0.462, "formation_energy_eV_per_atom": -0.454, "structure_is_from": "Alexandria"}], "energy_above_that_mixture_meV_per_atom": 31}, "structure": {"cell": {"a": 8.552, "c": 5.598}, "sites": [["Sr", "2a", 0, 0, 0], ["Rh", "8f", 0.25, 0.25, 0.25], ["Zn", "8i", 0.3381, 0, 0], ["Zn", "8j", 0.268, 0.5, 0]], "relaxed_in": "r²SCAN", "before_relaxation": {"source": "a calculated one from the Alexandria database", "space_group": "I4/mmm", "cell": {"a": 8.675, "c": 5.642}, "sites": [["Sr", "2a", 0, 0, 0], ["Rh", "8f", 0.25, 0.25, 0.25], ["Zn", "8i", 0.3378, 0, 0], ["Zn", "8j", 0.2686, 0.5, 0]]}}, "notes_on_the_results": {"notes": ["The relaxed crystal is itself among the listed phases, one from Alexandria.", "No lower state came from starting with parallel spins."]}, "run_times": {"relaxation_and_ground_state": ["The learned potential PET-MAD, first guess at the structure, which DFT may not use (13 atoms): 18 s on 4 vCPUs (AMD EPYC).", "r²SCAN single point, 5 runs (13 atoms): from 8 s (160 k-points, light settings) to 20 s (160 k-points, spin-polarised, light settings) on 4 vCPUs (AMD EPYC), summing to 74 s.", "r²SCAN relaxation (13 atoms, 180 k-points, 4 steps): 9 s on 16 vCPUs (AMD EPYC).", "r²SCAN single point with band energies (13 atoms, 256 k-points, bands at 139 k-points): 10 s on 16 vCPUs (AMD EPYC).", "Together these used 11 vCPU-minutes."]}}